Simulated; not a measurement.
{"material": "MoSeTe on WSTe", "family": "stacked monolayers of transition-metal dichalcogenides", "design": {"first": "WSTe", "second": "MoSeTe"}, "what": "The band offsets of one monolayer on another. The barrier for an electron is the second sheet's conduction edge less the first's, and for a hole the first's valence edge less the second's. Where a sheet's two faces are of different elements, the one named last faces the other sheet. A polar sheet's free structure may be given either way up. No sheet's stability was tested. Structures are Cartesian, in Å.", "method": "Each free sheet is relaxed in r²SCAN+rVV10 within its structure type, after a rough relaxation in PBEsol. Its band edges against the vacuum are HSE06's, with r²SCAN's shift by spin–orbit coupling. A slightly strained common cell, relaxed in r²SCAN+rVV10, adds the dipole that joining makes. It stands for a twisted or incommensurate stack, on which the spacing and binding depend. The sheets' mixing of states and screening of each other are left out, as are excitons, and an alloy is one ordered cell. All is in VASP, without spin polarisation.", "check_against_measurements": {"summary": "Five measured barriers for electrons, all between dichalcogenides of Mo, W or Pt, were missed by 0.07 eV on average, and the difference between two that share a sheet by 0.13 eV, against 0.29 for predicting no change. Three are differences of excitons' energies that neglect their binding, so are probably too small (Baranowski 2017, Catanzaro 2023, Zhao 2024), one is converted from a valence offset (Li 2021, with Goryca 2019's gaps), and the only one from tunnelling spectra was missed by 0.26 eV (Zhang 2025). No polar sheet, no sheet of Zr, Hf or Pd, and no gap or binding energy was checked.", "properties": {"barrier for electrons": {"bar": "missed, with only five measured junctions and four independent changes, where it asks for six of each (their error in a change was 0.13 eV, against 0.29 for predicting none)", "least_change_taken_as_resolved": "0.3 eV"}}, "failed": {"barrier for holes": "an error in a change of 1.12 eV, against a bar of 0.35 and 1.07 for predicting no change, mostly through three doubtful measurements among nine"}}, "first": {"name": "WSTe", "formula": "WTeS", "structure_type": "trigonal prisms, like MoS₂", "edges_against_the_facing_vacuum_eV": {"r2SCAN": {"valence": -4.419, "conduction": -3.064}, "HSE06": {"valence": -4.64, "conduction": -2.903}, "HSE06_with_spin_orbit_shift": {"valence": -4.597, "conduction": -2.948}}, "edges_in_this_cell's_zone": ["0.06 Å⁻¹ from Γ", "K"], "gap_eV": 1.649, "least_direct_gap_eV": 1.746, "vacuum_rise_from_far_to_facing_side_eV": -1.481, "before_relaxing": {"symbols": ["S", "W", "Te"], "cell": [[3.1702, 0.0, 0.0], [-1.5851, 2.745474, 0.0], [0.0, 0.0, 17.635568]], "positions": [[0.0, 1.830316, 7.0], [0.0, 0.0, 8.583144], [0.0, 1.830316, 10.635568]]}, "relaxed": {"symbols": ["S", "W", "Te"], "cell": [[3.349885, 0.0, 0.0], [-1.674943, 2.901086, 0.0], [0.0, 0.0, 17.371237]], "positions": [[-0.0, 1.934057, 7.0], [-0.0, 0.0, 8.476005], [-0.0, 1.934057, 10.371237]]}}, "second": {"name": "MoSeTe", "formula": "MoTeSe", "structure_type": "trigonal prisms, like MoS₂", "edges_against_the_facing_vacuum_eV": {"r2SCAN": {"valence": -4.926, "conduction": -3.547}, "HSE06": {"valence": -5.104, "conduction": -3.388}, "HSE06_with_spin_orbit_shift": {"valence": -4.988, "conduction": -3.395}}, "edges_in_this_cell's_zone": ["K", "K"], "gap_eV": 1.592, "least_direct_gap_eV": 1.592, "vacuum_rise_from_far_to_facing_side_eV": -0.82, "before_relaxing": {"symbols": ["Se", "Mo", "Te"], "cell": [[3.3536, 0.0, 0.0], [-1.6768, 2.904303, 0.0], [0.0, 0.0, 17.613473]], "positions": [[-0.0, 1.936202, 7.0], [0.0, 0.0, 8.674731], [-0.0, 1.936202, 10.613473]]}, "relaxed": {"symbols": ["Se", "Mo", "Te"], "cell": [[3.423682, 0.0, 0.0], [-1.711841, 2.964995, 0.0], [0.0, 0.0, 17.458476]], "positions": [[-0.0, 1.976664, 7.0], [-0.0, 0.0, 8.606471], [-0.0, 1.976664, 10.458476]]}}, "alignment": "type II, with electrons in MoSeTe and holes in WSTe, 1.23 eV apart", "barriers_from_first_into_second_eV": {"electron": -0.419, "hole": 0.362}, "stack": {"principal_strains": [[0.0111, 0.0111], [-0.0107, -0.0107]], "spacing_A": 3.991, "rigid_binding_meV_per_A2": 17.77, "rise_of_second_sheet_by_the_dipole_eV": 0.029, "before_relaxing": {"symbols": ["S", "W", "Te", "S", "W", "Te", "S", "W", "Te", "S", "W", "Te", "S", "W", "Te", "S", "W", "Te", "S", "W", "Te", "Se", "Mo", "Te", "Se", "Mo", "Te", "Se", "Mo", "Te", "Se", "Mo", "Te", "Se", "Mo", "Te", "Se", "Mo", "Te", "Se", "Mo", "Te"], "cell": [[8.961119, 0.0, 0.0], [-4.480558, 7.760556, 0.0], [0.0, 0.0, 24.411713]], "positions": [[3.84048, 0.739101, 7.0], [5.76072, 1.108651, 8.476005], [3.84048, 0.739101, 10.371237], [3.200401, 4.065053, 7.0], [5.12064, 4.434603, 8.476005], [3.200401, 4.065053, 10.371237], [0.640081, 1.847752, 7.0], [2.56032, 2.217302, 8.476005], [0.640081, 1.847752, 10.371237], [2.560321, 7.391006, 7.0], [0.0, 0.0, 8.476005], [2.560321, 7.391006, 10.371237], [1e-06, 5.173704, 7.0], [1.920241, 5.543254, 8.476005], [1e-06, 5.173704, 10.371237], [6.4008, 2.956403, 7.0], [-0.640079, 3.325953, 8.476005], [6.4008, 2.956403, 10.371237], [-3.200398, 6.282355, 7.0], [-1.280159, 6.651905, 8.476005], [-3.200398, 6.282355, 10.371237], [2.230241, 4.974153, 17.411713], [1.590161, 6.821905, 15.805242], [2.230241, 4.974153, 13.953237], [4.79056, 2.756851, 17.411713], [4.15048, 4.604603, 15.805242], [4.79056, 2.756851, 13.953237], [7.35088, 0.53955, 17.411713], [6.7108, 2.387302, 15.805242], [7.35088, 0.53955, 13.953237], [-0.970159, 3.865502, 17.411713], [-1.610239, 5.713254, 15.805242], [-0.970159, 3.865502, 13.953237], [1.59016, 1.6482, 17.411713], [0.950081, 3.495953, 15.805242], [1.59016, 1.6482, 13.953237], [-0.330079, 7.191455, 17.411713], [3.5104, 1.278651, 15.805242], [-0.330079, 7.191455, 13.953237], [5.430641, 6.082804, 17.411713], [0.31, 0.17, 15.805242], [5.430641, 6.082804, 13.953237]]}, "relaxed": {"symbols": ["S", "W", "Te", "S", "W", "Te", "S", "W", "Te", "S", "W", "Te", "S", "W", "Te", "S", "W", "Te", "S", "W", "Te", "Se", "Mo", "Te", "Se", "Mo", "Te", "Se", "Mo", "Te", "Se", "Mo", "Te", "Se", "Mo", "Te", "Se", "Mo", "Te", "Se", "Mo", "Te"], "cell": [[8.961119, 0.0, 0.0], [-4.480558, 7.760556, 0.0], [0.0, 0.0, 24.8232]], "positions": [[3.841153, 0.738714, 7.000333], [5.760326, 1.108576, 8.464574], [3.839179, 0.741575, 10.34723], [3.199796, 4.064727, 7.000413], [5.121416, 4.433854, 8.463656], [3.201901, 4.06418, 10.346824], [0.639355, 1.8484, 7.000392], [2.560026, 2.217808, 8.464028], [0.636976, 1.848677, 10.344634], [2.559873, 7.39015, 7.000324], [-0.000611, 4.1e-05, 8.463231], [2.559131, 7.387488, 10.344693], [-2.3e-05, 5.173838, 7.000155], [1.920207, 5.542105, 8.463945], [0.000921, 5.174226, 10.348192], [6.400972, 2.957118, 7.00041], [-0.64067, 3.326602, 8.464129], [6.402115, 2.955872, 10.347945], [-3.199421, 6.282587, 7.0], [-1.278956, 6.652737, 8.463735], [-3.198437, 6.283581, 10.340899], [2.229652, 4.974047, 17.823093], [1.589925, 6.822437, 16.204095], [2.228963, 4.97628, 14.335098], [4.790553, 2.756872, 17.822783], [4.149131, 4.60413, 16.204543], [4.789516, 2.756175, 14.334562], [7.350876, 0.539949, 17.822524], [6.71055, 2.388018, 16.20408], [7.351676, 0.542853, 14.337638], [-0.970076, 3.865474, 17.822825], [-1.610033, 5.712265, 16.204238], [-0.970296, 3.864217, 14.334148], [1.590338, 1.648262, 17.823172], [0.950355, 3.496169, 16.2034], [1.59417, 1.647458, 14.337677], [-0.330205, 7.191058, 17.8232], [3.511352, 1.278194, 16.204532], [-0.329964, 7.190094, 14.335585], [5.430566, 6.082306, 17.822663], [0.310313, 0.170529, 16.20523], [5.428636, 6.081472, 14.341554]]}}, "run_times": ["r²SCAN+rVV10 relaxation of a free sheet in VASP, on 10×10 k-points (3 atoms): 247 s on 16 vCPUs (Intel Xeon).", "r²SCAN and HSE06 bands of a free sheet in VASP, on 18×18 k-points, 2 runs (3 atoms): 312 to 421 s each on 16 vCPUs (AMD EPYC, Intel Xeon).", "r²SCAN bands of a free sheet with spin–orbit coupling in VASP, on 36×36 k-points, 2 runs (3 atoms): 406 to 416 s each on 16 vCPUs (Intel Xeon).", "r²SCAN+rVV10 relaxation of a free sheet in VASP, on 9×9 k-points (3 atoms): 276 s on 16 vCPUs (Intel Xeon).", "r²SCAN+rVV10 search for the stack's spacing in VASP, on 3×3 k-points (42 atoms): 4,785 s on 16 vCPUs (AMD EPYC).", "r²SCAN+rVV10 relaxation of the stack in VASP, on 3×3 k-points (42 atoms): 1,238 s on 16 vCPUs (Intel Xeon).", "r²SCAN+rVV10 energy and dipole of the stack in VASP, on 3×3 k-points (42 atoms): 927 s on 16 vCPUs (AMD EPYC).", "r²SCAN+rVV10 energy and dipole of the stack's lower sheet in VASP, on 3×3 k-points (21 atoms): 294 s on 16 vCPUs (AMD EPYC).", "r²SCAN+rVV10 energy and dipole of the stack's upper sheet in VASP, on 3×3 k-points (21 atoms): 309 s on 16 vCPUs (AMD EPYC)."]}